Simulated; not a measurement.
{"formula": "Sr2Ga2S5", "space_group": "Pbca", "property": "surface energy and band edges", "of": {"face": "(1 0 0)", "termination": "half a plane of Sr2S2, with Ga at 0.63 Å, S at 0.75 Å, S at 1.04 Å, Ga at 2.48 Å, S at 2.60 Å, Sr2S2 at 2.76 Å, S at 2.92 Å, Ga at 3.05 Å, S at 4.48 Å, S at 4.77 Å, Ga at 4.89 Å, Sr2S2 at 5.56 Å and Ga at 6.23 Å beneath it as cut"}, "method": {"name": "r²SCAN on a slab, with HSE06 for the band edges that are marked so", "program": "dft", "known_error": "In our tests on ten faces, ionisation energies were on average 0.4 eV off in HSE06 and 0.8 in r²SCAN, and up to 1.1 and 1.7 too low (MgO), and seven faces' affinities 0.3 and 0.4 eV off on average, and up to 0.9 and 1.2; the surface energy is untested."}, "notes": ["The band edges are the crystal's own, and leave out the face's states in the gap.", "The cut leaves half of one plane on each side, and a face that ends in a whole plane can have very different values.", "The cut breaks 7.9 Sr–S (2.96 to 3.09 Å) and 2.6 Ga–S (2.29 Å) bonds per nm², besides 2.6 Sr–S (3.69 Å) contacts, for the two new faces together.", "The slab is bare and stoichiometric. A learned potential (PET-OMat) chose its cut and starting positions, from which r²SCAN relaxed it, with its middle held. A reconstruction may have been missed.", "The remaining notes are on the crystal's structure and ground state.", "The gap in r²SCAN is typically 20 to 30% too narrow, by our tests."], "values": {"surface_energy_J_per_m2": 0.55, "ionisation_energy_eV": 4.88, "electron_affinity_eV": 1.72, "ionisation_energy_hse06_eV": 5.27, "electron_affinity_hse06_eV": 1.54, "gap_at_face_eV": 2.75, "empty_surface_states_below_conduction_bottom_eV": 0.4, "tensile_surface_stress_averaged_over_directions_N_per_m": 0.2, "outer_atoms_move_out_from_slab_middle_A": {"S": 0.01, "Sr": -0.17}}, "structure": {"cell": {"a": 11.202, "b": 12.569, "c": 12.065}, "sites": [["Sr", "8c", -0.0005, 0.1972, 0.0236], ["Sr", "8c", 0.2478, 0.191, 0.7455], ["Ga", "8c", 0.06, 0.5485, 0.2039], ["Ga", "8c", 0.2245, 0.0273, 0.4633], ["S", "8c", 0.0067, 0.7181, 0.2235], ["S", "8c", 0.0709, 0.5635, 0.8834], ["S", "8c", 0.0964, 0.0243, 0.8788], ["S", "8c", 0.2355, 0.2045, 0.4851], ["S", "8c", 0.2484, 0.0396, 0.1375]], "relaxed_in": "r²SCAN", "starting_structure": "a measured one from the Crystallography Open Database", "slab": {"atoms": 144, "thickness_A": 22.4, "surface_cell": {"a": 12.06, "b": 12.57, "gamma": 90.0}}}, "ground_state": {"method": "r²SCAN", "program": "dft", "energy_above_hull_meV_per_atom": 7, "magnetic_order": "none"}, "notes_on_the_results": {"notes": ["Another cut of this face gives 0.48 J/m²."]}, "run_times": {"this_property": ["The learned potential PET-OMat, first guess at the structure, which DFT may not use (72 atoms): 16 s on 4 vCPUs (AMD EPYC).", "The learned potential PET-OMat, screening and relaxations of candidate slabs, 4 runs: from 1.7 min (at most 128 atoms, 1 face) to 12 min (at most 200 atoms, 9 faces) on 16 vCPUs (AMD EPYC), summing to 19 min.", "r²SCAN relaxation in a fixed cell (72 atoms, 4 k-points, cell with vacuum, 5 steps): 3.8 min on 4 vCPUs (Intel Xeon 6975P-C).", "r²SCAN relaxation in a fixed cell, 11 runs (4 k-points, cell with vacuum): from 64 s (72 atoms, 5 steps) to 5.0 min (144 atoms, 7 steps) on 16 vCPUs (Intel Xeon), summing to 31 min.", "r²SCAN single point, 4 runs (72 atoms): from 37 s (1 k-point, cell with vacuum) to 2.2 min (12 k-points) on 4 vCPUs, summing to 4.8 min.", "r²SCAN single point, 17 runs: from 26 s (72 atoms, 2 k-points, cell with vacuum) to 3.6 min (144 atoms, 4 k-points, cell with vacuum) on 16 vCPUs (Intel Xeon), summing to 21 min.", "r²SCAN single point with band energies, 7 runs (4 k-points): from 48 s (72 atoms, bands at 1 k-point) to 12 min (144 atoms, bands at 12 k-points, cell with vacuum) on 16 vCPUs, summing to 53 min.", "HSE06 single point (72 atoms, 2 k-points): 27 s on 32 vCPUs (AMD EPYC).", "HSE06 single point, 6 runs (72 atoms, cell with vacuum): from 68 s (1 k-point) to 2.8 min (2 k-points) on 16 vCPUs (Intel Xeon), summing to 13 min.", "Together these used 37 vCPU-hours.", "These runs were for 6 cuts of its faces together."]}}